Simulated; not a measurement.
{"formula": "BaHfSi2O7", "space_group": "C2", "property": "elastic stiffness", "method": {"name": "r²SCAN, from the stresses under strains of about 1% with the atoms relaxed, at 0 K", "program": "dft", "known_error": "In our tests of r²SCAN on semiconductors and insulators without moments, the bulk modulus was typically 6% from the measured one (167 crystals), and the shear modulus 4%, mostly too high (57)."}, "notes": ["The constants are the independent ones, in Voigt's notation, with x along a and y in the plane of a and b.", "The first three moduli are a polycrystal's, as Hill's means of Reuss's and Voigt's bounds, and they give the sound speeds and the Debye temperature. The hydrostatic bulk modulus is a single crystal's, in the limit of zero pressure. The minimum conductivity is Cahill's estimate of what vibrations alone would carry in the same solid fully disordered, at high temperature, and isn't the crystal's.", "An elastically stable crystal can still have unstable vibrations.", "The values leave out spin–orbit coupling.", "The remaining notes are on the crystal's structure and ground state.", "The gap in r²SCAN is typically 20 to 30% too narrow, by our tests."], "caution": "Some of these results are doubtful; see the notes after them.", "structure": {"cell": {"a": 7.177, "b": 8.806, "c": 4.706, "beta": 99.01}, "sites": [["Ba", "2a", 0, 0, 0], ["Hf", "2a", 0, 0.5934, 0], ["Si", "4c", 0.2068, 0.27, 0.4304], ["O", "2b", 0, 0.202, 0.5], ["O", "4c", 0.1473, 0.7687, 0.2733], ["O", "4c", 0.1626, 0.4291, 0.2522], ["O", "4c", 0.211, 0.6444, 0.7728]], "relaxed_in": "r²SCAN", "starting_structure": "a calculated one from the Alexandria database"}, "values": {"bulk_modulus_GPa": 137, "shear_modulus_GPa": 63.0, "young_modulus_GPa": 164, "poisson_ratio": 0.3, "elastically_stable": true, "elastic_constants_GPa": {"C11": 304, "C12": 80.0, "C13": 97.5, "C22": 175, "C23": 121, "C33": 213, "C44": 95.9, "C55": 88.3, "C66": 48.6, "C15": -11.2, "C25": 45.5, "C35": 14.5, "C46": 27.4}, "density_g_per_cm3": 5.47, "hydrostatic_bulk_modulus_GPa": 131, "bulk_modulus_bounds_GPa": [131, 143], "shear_modulus_bounds_GPa": [53.3, 72.8], "universal_anisotropy_index": 1.9, "bulk_over_shear_modulus": 2.17, "young_moduli_along_x_y_z_GPa": [245, 86.1, 120], "linear_compressibilities_along_x_y_z_per_TPa": [1.49, 4.57, 1.58], "longitudinal_sound_speed_km_per_s": 6.36, "transverse_sound_speed_km_per_s": 3.39, "mean_sound_speed_km_per_s": 3.79, "debye_temperature_K": 476, "minimum_lattice_thermal_conductivity_W_per_m_K": 1.3}, "ground_state": {"method": "r²SCAN", "program": "dft", "energy_above_hull_meV_per_atom": 80, "magnetic_order": "none"}, "notes_on_the_results": {"notes": ["The crystal is so anisotropic that its polycrystal's shear modulus, and what follows from that, is only a rough guide."]}, "run_times": {"this_property": ["r²SCAN relaxation in a fixed cell for the elastic constants, 9 runs (11 atoms, 128 k-points): from 11 s (6 steps) to 37 s (5 steps) on 16 vCPUs, summing to 3.2 min."]}}